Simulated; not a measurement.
{"formula": "Nb2GaC", "space_group": "P6_3/mmc", "property": "barrier to an atom's migration", "of": {"atom": "Nb", "mechanism": "interstitial", "path": "the easiest"}, "method": {"name": "a search for hops in the learned potential PET-MAD, which gave no path to be calculated in r²SCAN", "program": "UPET 0.3.1 and ASE 3.30", "known_error": "For self-interstitials in our tests, plain r²SCAN was within 0.06 eV of the measured barrier in four pure metals, and 0.8 eV above it in platinum."}, "notes": ["The search ran in the learned potential PET-MAD, in a supercell of 72 atoms that repeats every 9.4 Å, with the crystal's lattice held. The interstitial and its saddles were then relaxed again in a cell of 288 atoms (16.5 Å), whose energies are given.", "Within one search, any second potential only recalculates the energies, with no atom moved, and its figures aren't given here."], "values": {"barrier_eV": null}, "structure": {"cell": {"a": 3.139, "c": 13.551}, "sites": [["Nb", "4f", "1/3", "2/3", 0.59], ["Ga", "2c", "1/3", "2/3", 0.25], ["C", "2a", 0, 0, 0]], "relaxed_in": "r²SCAN", "starting_structure": "a calculated one from the Materials Project"}, "ground_state": {"method": "r²SCAN", "program": "dft", "energy_above_hull_meV_per_atom": 0, "magnetic_order": "none"}, "notes_on_the_results": {"notes": ["No barrier is given, since in the learned potential PET-MAD the extra Nb takes a site of Ga and pushes that atom out, which would then move on in its place.", "The interstitial can rest in several forms. The lowest turned up only along one of the paths, and is at (0.25, 0.50, 0.25), with 3 Ga at 2.65 to 2.77 Å, 3 more Ga at 3.13 to 3.32 Å and 6 C at 3.69 to 4.07 Å (2 atoms of Ga have moved up to 2.3 Å). Form A, which is 0.17 eV higher, is at (0.17, 0.34, 0.25), with 4 Ga at 2.50 to 2.75 Å and 6 C at 3.59 to 4.20 Å (2 atoms of Ga have moved up to 1.9 Å).", "Energies are counted from the interstitial's lowest form. The lowest hops are one of 1.62 Å in the ab plane, with its saddle at 2.13 eV in the smaller cell; one in which 2 atoms move together, by 4.69 and 2.60 Å, at 6.47 eV. A saddle that is given only for the smaller cell couldn't be followed into the larger. Of 35 candidate hops, 2 were followed to a saddle.", "As the potential relaxes them, without DFT, the hops that it followed to a saddle cross the crystal in all three directions at 6.47 eV, which fails a check and may be far off. That figure doesn't count as a value. Halfway along, and roughly relaxed by the potential in the smaller cell, one hop whose saddle wasn't reached lies at 0.25 eV. The search broke down there, so that is no result. Its band had its highest image at 27.68 eV when given up, which is no result either. Every barrier, place, length and energy here, but the perfect crystal's, comes from structures that the learned potential relaxed and DFT didn't."]}, "run_times": {"this_property": ["The learned potential PET-MAD, relaxations and nudged elastic bands for an interstitial's hops (73 atoms, at least 2 paths, minima and saddles relaxed again with 289 atoms): 72 min on 16 vCPUs (Intel Xeon)."]}}